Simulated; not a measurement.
{"formula": "ZnV2O6", "space_group": "Pbcn", "property": "vacancy", "of": {"defect": "O vacancy", "site": ["O", "8d", 0.2467, 0.3644, 0.4046], "charge": 0}, "method": {"name": "r²SCAN supercell, relaxed in a fixed cell", "program": "dft", "known_error": "In 25 pure metals the vacancy's energy was 0.3 eV from the measured one on average and up to 1.1 eV off, and O's in twelve oxides 0.8 eV and up to 1.9; no alloy or metallic compound was checked, and of magnetic compounds only two oxides, whose O vacancies were 0.3 and 0.9 eV too high."}, "notes": ["It is in a supercell of 144 atoms that repeats every 11.1 Å.", "In the compound the chemical potential of O is at most its element's, and wherever it is lower, the vacancy costs less by as much.", "Only the neutral defect was calculated, though in a crystal with a gap a charged one may cost less.", "An element's sites are numbered in the order in which the structure lists them.", "The remaining notes are on the crystal's structure and ground state.", "In our tests on thirteen oxides of pentavalent V, the gap in r²SCAN was from 13% narrower than the measured one to 30% wider, and more often wider."], "caution": "The crystal's structure or ground state is in some doubt; see the notes after the results.", "values": {"formation_energy_with_its_atom_put_in_its_element_eV": 3.26, "the_same_with_no_atom_moved_eV": 4.73, "element_as": "O₂ molecules", "change_of_net_moment_muB": 2.0}, "structure": {"cell": {"a": 13.515, "b": 5.589, "c": 4.778}, "sites": [["Zn", "4c", 0, 0.188, 0.25], ["V", "8d", 0.1627, 0.3158, 0.7464], ["O", "8d", 0.0837, 0.1247, 0.5988], ["O", "8d", 0.0984, 0.3997, 0.0516], ["O", "8d", 0.2467, 0.3644, 0.4046]], "relaxed_in": "r²SCAN", "starting_structure": "a calculated one from the Materials Cloud three-dimensional crystals database, as copied in the data set Massive Atomic Diversity"}, "ground_state": {"method": "r²SCAN", "program": "dft", "energy_above_hull_meV_per_atom": 10, "magnetic_order": "none"}, "notes_on_the_results": {"notes": ["Of the sites that DFT relaxed, the cheapest is O3.", "Relaxing moves the nearest atoms: 2 V by 0.24 to 0.50 Å outwards.", "The crystal's gap in r²SCAN is 2.45 eV, and the vacancy leaves 2.0 electrons in it, about 1.8 eV above the valence band.", "A learned potential (PET-OMat) gave DFT its first guesses, and found no other low minimum by pushing the atoms around this vacancy. From the undistorted crystal, DFT reached the same energy. Also relaxed: O1, 0.04 eV higher (its largest move is V's 0.49 Å, its shortest new contact is O–V at 1.80 Å and its highest filled level lies about 2.0 eV above the valence band); O2, 0.21 eV higher (its largest move is Zn's 0.38 Å and its highest filled level lies about 1.9 eV above the valence band).", "The remaining notes are on the crystal's structure and ground state.", "Another structure of this formula, one from the Materials Project in space group C2/m, lies 6 meV per atom below the crystal."]}, "run_times": {"this_property": ["Choice of a supercell: 2 s on 16 vCPUs (AMD EPYC).", "The learned potential PET-OMat, relaxations of a supercell with a vacancy (143 atoms, 3 defect positions): 5.4 min on 16 vCPUs (AMD EPYC).", "r²SCAN relaxation in a fixed cell, 13 runs (6 k-points): from 1.9 min (143 atoms, 8 steps) to 12 min (143 atoms, spin-polarised, 9 steps) on 16 vCPUs, summing to 73 min.", "r²SCAN single point, 24 runs (143 atoms, spin-polarised): from 89 s (6 k-points) to 5.6 min (16 k-points) on 16 vCPUs, summing to 69 min.", "r²SCAN single point, 2 runs (36 atoms): 17 s (24 k-points) and 34 s (64 k-points) on 4 vCPUs (AMD EPYC).", "Together these used 39 vCPU-hours.", "Its runs, timed or not, include those on the perfect crystal, but not any shared ones behind its element's energy."]}}